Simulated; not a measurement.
{"formula": "OsSbS", "space_group": "P2_1/c", "property": "relaxed structure and formation energy", "method": {"name": "r²SCAN", "program": "our DFT code", "known_error": "On compounds other than oxides and halides in our tests, it missed measured formation enthalpies by 0.06 eV per atom and volumes by 1.6% on average. Its competing phases and elements may have used any of our builds. Put on one zero, their energies agreed within 0.13 meV per atom in nine of ten, but about one magnetic run in fifty ended in another state."}, "notes": ["A learned potential took the relaxation's first steps, and DFT finished it. No distortion of lower symmetry was looked for, except any that an order of spins or orbitals brings, so the crystal may be unstable against one.", "The values with spin–orbit coupling rest on a further run, with no atom moved. All the others leave it out. In our tests on six compounds, our DFT code and VASP differed by 0.01 eV per atom on average in the coupling's effect on the formation energy.", "The hull is built from a list of measured and predicted phases of these elements, in the same method. Most of those were relaxed by a learned potential and then loosely by DFT, which in a few left the potential's cell as it was.", "In our tests the cohesive energies of 22 transition metals missed by 0.4 eV per atom on average, and a compound carries its elements' errors in proportion.", "The formation energy is relative to hcp Os, rhombohedral Sb and orthorhombic S₈.", "Our list of phases has no other structure of this formula, so none was compared.", "The gap in r²SCAN is typically 20 to 30% too narrow, by our tests."], "values": {"formation_energy_eV_per_atom": -0.335, "energy_above_hull_meV_per_atom": 0, "cohesive_energy_eV_per_atom": 4.87, "band_gap_eV": 1.34, "gap_is_direct": false, "least_direct_gap_eV": 1.44, "density_g_per_cm3": 10.21, "volume_Å3_per_atom": 18.66, "magnetic_order": "none", "formation_energy_with_spin_orbit_eV_per_atom": -0.32, "band_gap_with_spin_orbit_eV": 1.27, "least_direct_gap_with_spin_orbit_eV": 1.37, "dimensions_of_bonding": 3, "is_polar": false, "nearest_neighbours_Å": {"Os–S": 2.33, "Sb–S": 2.61}, "neighbours": {"Os": "3 S (1 at 2.33, 1 at 2.37 and 1 at 2.38 Å), 3 Sb (1 at 2.63, 1 at 2.65 and 1 at 2.68 Å) and 1 Os at 2.84 Å", "Sb": "3 S (1 at 2.61, 1 at 3.33 and 1 at 3.37 Å), 3 Os (1 at 2.63, 1 at 2.65 and 1 at 2.68 Å) and 1 Sb at 3.28 Å [3 more S at 3.56 to 3.62 Å]", "S": "3 Os (1 at 2.33, 1 at 2.37 and 1 at 2.38 Å) and 3 Sb (1 at 2.61, 1 at 3.33 and 1 at 3.37 Å)"}, "lowest_mixture_of_other_formulas": [{"formula": "OsS2", "space_group": "Pa-3", "share_of_atoms": 0.5, "formation_energy_eV_per_atom": -0.496, "structure_is_from": "the Materials Project"}, {"formula": "OsSb2", "space_group": "Pnnm", "share_of_atoms": 0.5, "formation_energy_eV_per_atom": -0.061, "structure_is_from": "the Materials Project"}], "energy_above_that_mixture_meV_per_atom": -56}, "measured": ["Measured: band gap 1.2 eV (powder, 300 K, handbook value).", "Measured: band gap 1.2 eV (thermal gap, from data above 700 K, resistivity vs temperature).", "Measured: density 10.35 g/cm³ (arsenopyrite type, 298 K, X-ray density)."], "structure": {"cell": {"a": 6.243, "b": 6.164, "c": 6.252, "beta": 111.48}, "sites": [["Os", "4e", 0.2044, 0.0132, 0.1978], ["Sb", "4e", 0.3509, 0.6296, 0.1277], ["S", "4e", 0.1466, 0.1323, 0.8197]], "relaxed_in": "r²SCAN", "before_relaxation": {"source": "a calculated one from the Materials Project", "space_group": "P2_1/c", "cell": {"a": 6.284, "b": 6.195, "c": 6.287, "beta": 111.59}, "sites": [["Os", "4e", 0.2038, 0.0137, 0.198], ["Sb", "4e", 0.3512, 0.6299, 0.1284], ["S", "4e", 0.1462, 0.1337, 0.8202]]}}, "notes_on_the_results": {"notes": ["Through its 3 S, Os shares an edge with 1 Os, and corners with 4 Os (Os–S–Os 126 to 128°) and 9 Sb. Through its 3 S, Sb shares an edge with 1 Sb, and corners with 9 Os and 4 Sb (Sb–S–Sb 74 to 129°).", "The relaxed crystal is itself among the listed phases, one from the Materials Project, and the Materials Project or the COD lists a sample in its space group.", "No moments survive from a start with parallel spins.", "The band gap is indirect, from the zone-boundary point k = (0.5, 0, 0) to Γ. The least direct gap lies at a point near k = (0.23, 0.31, 0.1). Here k is in the reciprocal axes of the conventional cell."]}, "run_times": {"relaxation_and_ground_state": ["Our DFT code, r²SCAN single point, 3 runs (12 atoms): from 5 s (36 k-points) to 17 s (40 k-points, spin-polarised) on 4 vCPUs (AMD EPYC), summing to 33 s.", "Our DFT code, r²SCAN relaxation (12 atoms, 40 k-points, 8 steps): 19 s on 4 vCPUs (AMD EPYC).", "Our DFT code, r²SCAN single point with band energies (12 atoms, 40 k-points, bands at 111 k-points): 6 s on 16 vCPUs (AMD EPYC).", "Our DFT code, r²SCAN single point with band energies, 2 runs (12 atoms, 40 k-points): 9 s (bands at 47 k-points) and 9 s (bands at 30 k-points) on 4 vCPUs (AMD EPYC).", "Our DFT code, r²SCAN+SOC single point with band energies (12 atoms, 36 k-points, bands at 15 k-points): 10 s on 16 vCPUs (AMD EPYC).", "Together these used 8.9 vCPU-minutes."]}}